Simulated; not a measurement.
{"formula": "Hf2Ta2Pd", "space_group": "I4/mmm", "property": "optical response and colour of a metal", "method": {"name": "r²SCAN", "program": "dft", "known_error": "In our tests on 21 metals, its reflectance near 633 nm missed the measured one by 4 percentage points in the median, but by 19 to 28 in copper, TiN and AuAl₂, and in an earlier test by 38 in VN."}, "notes": ["The spectrum is that of independent particles, without local fields or spin–orbit coupling. The free electrons' damping isn't calculated, but taken as 0.1 eV. The transitions between bands are smeared by 0.1 eV, and their lifetimes, which would smooth peaks and dips, are left out.", "A reflectance is a flat surface's at normal incidence, and the colour is that of its mirror reflection in daylight. They and ε are means over polarisations. The film is free-standing and has that mean ε, and the sunlight is AM1.5G. The sphere is far smaller than the wavelength, and a value for a range is a mean over photon energy.", "The lowest plasmon is taken as the first energy at which ε₁ rises through zero with an ε₂ under 2, or under 5 if that zero is sharp. The strongest peak of energy loss can lie far higher. Over 8 eV ε₁ often grazes zero, so the plasmon can be many eV wide, and another zero could have counted. Its energy hasn't been tested against measurement."], "structure": {"cell": {"a": 3.344, "c": 16.674}, "sites": [["Hf", "4e", 0, 0, 0.4005], ["Ta", "4e", 0, 0, 0.2045], ["Pd", "2a", 0, 0, 0]], "relaxed_in": "r²SCAN", "starting_structure": "a calculated one from the Alexandria database"}, "values": {"unscreened_plasma_energy_of_free_electrons_eV": 4.87, "least_unscreened_plasma_energy_over_polarisations_eV": 3.7, "polarisation_of_plasmon_and_onset": "across c", "lowest_plasmon_eV": 19.8, "interband_onset_eV": null, "reflectance_percent": {"450 nm": 55, "550 nm": 57, "633 nm": 55, "650 nm": 55}, "permittivity_at_633_nm": {"ε1": -0.04, "ε2": 22}, "interband_ε2": {"0.5 eV": 77, "0.75 eV": 60, "1 eV": 44, "1.25 eV": 29, "1.5 eV": 25, "2 eV": 22, "3 eV": 14, "5 eV": 11}, "plasmonic_quality_−ε1/ε2_at_633_nm": 0.0, "colour_CIELAB": {"L*": 80, "a*": -1, "b*": 1, "C*": 2}, "sunlight_absorbed_by_an_opaque_piece_percent": 38, "daylight_through_a_10_nm_film_percent": 20, "width_of_hyperbolic_range_eV": 0.0, "absorption_of_a_small_sphere_in_water_um2_per_um3": {"400 to 700 nm": 14, "700 to 1350 nm": 4.8}, "mean_interband_ε2_from_800_to_2500_nm": 46}, "ground_state": {"method": "r²SCAN", "program": "dft", "energy_above_hull_meV_per_atom": 25, "magnetic_order": "none"}, "notes_on_the_results": {"notes": ["The free electrons' plasma energy is 4.87 eV (5.4 across c and 3.7 along c). The plasmon is given for light polarised across c, where the crystal conducts best. That polarisation's ε₁ first rises through zero at 3.82 eV, but with an ε₂ of 9.6 that is too damped to count as a plasmon. The lowest zero that is sharp, or has little loss, is the plasmon at 19.80 eV.", "Up to 8 eV, the mean ε₂ of the transitions between bands has a local peak of 13 at 5.8 eV. For light polarised across c, the ε₂ of the transitions between bands is already over 1 at 0.3 eV, the lowest energy that is looked at, so no onset is given. A clear window, in which it stays under 1 just above the plasmon, is looked for only where the plasmon lies under 5 eV.", "At 633 nm, by axis, ε is −1.1 + 23i across c and 2.0 + 20i along c. Depending on the polarisation, it reflects 57% across c and 52% along c, a contrast of 5 points.", "The absorption of a small sphere of it in water has no strong, clear peak between 0.5 and 5 eV, but rises to 42 μm² per μm³ by 5 eV. The sphere's plasmon needs ε₁ near −3.5 and a small ε₂.", "From 4.99 eV to 5.82 eV, ε₁ is negative for one polarisation and positive for another, and that is the widest of several such stretches. But to count as hyperbolic it has to be larger in size than ε₂ in both, and no such range is 0.05 eV wide. Within that stretch it comes nearest at 5.69 eV, where ε is 2.1 + 12i across c and −2.2 + 13i along c."]}, "run_times": {"this_property": ["r²SCAN single point with independent-particle optics (5 atoms, 675 k-points, 103 bands, k·p interpolation between the k-points): 59 s on 4 vCPUs (AMD EPYC)."]}}